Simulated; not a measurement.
{"film": "amorphous Na₂Si₂O₅", "guest": "Cu", "charge": "0", "method": "Plane-wave PAW DFT in our DFT code, at Γ, in fixed periodic cells with one added atom of the guest. Many starts were proposed by a learned potential, and r²SCAN found every structure here, with a cutoff of 330 eV, coarse grids and a held total spin. Energies are single points at those structures, with a free spin and the program's search for lower electronic states, in r²SCAN, r²SCAN+rVV10 and PBEsol at 570 eV, and in HSE06 and DD-PBE0 at 510 eV. (The cutoffs are smooth, and the program's warnings quote their upper ends, 10% higher.) Another method may prefer another site, spin or path than r²SCAN's. DD-PBE0 is PBE0 with 1/ε∞ of exact exchange, here 0.44. A full shell with a wide gap was tested for a magnetic state only in r²SCAN. There is no spin–orbit coupling, and no thermal or zero-point term. A cell's highest filled and lowest empty Kohn–Sham levels are given where they lie at the guest, shifted for its images, which can put them outside the gap.", "cells": "The film is modelled by 6 periodic cells, with no surface, which were chosen from 8 for a low energy, a wide gap and few dangling bonds. First the learned potential PET-MAD-S 1.6 quenched them from the melt at a median rate of about 70 K/ps, with springs to keep hot anions from pairing. r²SCAN, in an earlier build of our DFT code, then aged each by keeping whichever of over 100 local disturbances lowered it, and r²SCAN+rVV10 relaxed it to zero stress. This record uses 2 of them.", "check_against_measurements": "This film and charge haven't been checked. In the method's main check, which it missed, singly charged ions' barriers in SiO₂ and As₂Se₃ were about a quarter too low. Six looser comparisons were from 56% too low to 31% too high, and four disputed or doubtful measurements were missed by factors of 2 to 9.", "known_errors": "Cells' barriers scatter by a median 21% of their mean. A missed chain leaves a barrier too high, and a missed site too low. Searched twice as hard from another seed, 11 barriers under 2.8 eV moved by a mean of 7% (37% at worst). Higher ones are usually too high: 11 moved by a mean of 12% (39% at worst), mostly downwards. The RPA, at r²SCAN's structures, differed from 113 full shells' barriers by a mean of 4%, and VASP's r²SCAN from 14 barriers by 1%. In cells four times as large, 9 barriers at charge +1 moved by a mean of 1.4%, and 3 other saddles weren't found again. Real films have rarer and deeper traps, and other defects, than a few small cells do.", "film_alone": {"atoms_in_a_cell": {"Na": 24, "O": 60, "Si": 24}, "density_g_per_cm3": 2.49, "r²SCAN_permittivity_at_Γ_as_a_median_of_three_cells": {"static": 5.92, "optical": 2.27}, "gap_at_Γ_eV": {"r²SCAN": 4.28, "r²SCAN+rVV10": 4.16, "PBEsol": 3.69, "HSE06": 5.36, "DD-PBE0": 8.0}}, "definitions": "A cell's barrier is the highest top on the lowest chain of hops found that takes the guest from its lowest site to a site at least 10 Å away, and counts from the lowest site. The search, in r²SCAN, pulled the guest from the low sites in many directions, ran elastic bands between some of them, converged the saddles that mattered, and relaxed to both sides of each. The other methods were run only at the first site and r²SCAN's one or two highest tops, so they can miss their own highest. It's that atom's own barrier, with no field and no other defect. The charge is the whole cell's, and the barrier has no correction for its images. The film's strain energy is that of its atoms as they stand, with the guest taken away, over the untouched film. Its lasting change compares the last site with the first, each emptied and relaxed. Two of the film's atoms count as bonded up to 0.33 Å over their covalent radii's sum, unless both are Si, Ge, B or P and they share two or more N, O or C neighbours. A bond is listed as broken or made only if their distance also changes by over 0.5 Å, and a metal's contacts with metals, Si or Ge aren't listed.", "this_charge's_mean_energy_over_the_stablest_at_mid-gap_eV": {"r²SCAN": 1.66, "HSE06": 2.05}, "mean_barrier_eV": {"r²SCAN": 1.26, "r²SCAN+rVV10": 1.25, "PBEsol": 1.17, "HSE06": 1.23, "DD-PBE0": 1.28}, "methods_spread_percent_of_r²SCAN's": 9, "methods_agree_on_the_cells'_order": true, "rates": {"about": "log₁₀ of the rate a second of such a move, from each method's mean barrier, with an assumed prefactor of 10¹³ a second, no field, and the film and the charge unchanged. An error of 0.2 eV is 1.5 powers of ten at 400 °C.", "100 °C": {"r²SCAN": -4.0, "r²SCAN+rVV10": -3.9, "PBEsol": -2.8, "HSE06": -3.6, "DD-PBE0": -4.3, "r²SCAN's_slowest_and_fastest_cells": [-5.8, -2.2]}, "400 °C": {"r²SCAN": 3.6, "r²SCAN+rVV10": 3.6, "PBEsol": 4.2, "HSE06": 3.8, "DD-PBE0": 3.4, "r²SCAN's_slowest_and_fastest_cells": [2.6, 4.6]}}, "by_cell": {"cell 1": {"search": "293 pulls and 10 bands met 147 sites and 33 converged saddles, in 11,789 force calls, of which the last 4,311 gained little or nothing.", "barrier_eV": {"r²SCAN": 1.39, "r²SCAN+rVV10": 1.38, "PBEsol": 1.22, "HSE06": 1.38, "DD-PBE0": 1.58}, "r²SCAN": {"lowest_site": {"film's_bonds_changed": {"broken": {"Na–O": 6}, "made": {"Na–O": 5}}, "neighbours_Å": "O 1.95, O 2.08, Na 3.00, Na 3.15, Na 3.23", "guest's_Bader_charge_e": -0.01, "cell's_moment_μB": 1.0, "guest's_Hirshfeld_moment_μB": 0.47, "highest_filled_level": {"over_the_film's_valence_edge_eV": 2.55, "share_on_the_guest": 0.52}, "lowest_empty_level": {"over_the_film's_valence_edge_eV": 3.78, "share_on_the_guest": 0.34}, "film's_strain_energy_eV": 0.46, "atoms_within_3.6_Å_of_the_guest_xyz": "O -0.07 -1.75 -0.86; O 1.88 0.75 -0.52; Na 2.37 -0.23 1.34; Si 1.41 1.61 -1.74; Na -1.98 -0.94 -1.95; Si 0.79 -2.86 -0.15; Na -2.82 0.38 0.94; O 0.67 0.78 -2.93; Na -0.39 2.84 1.31; O 0.39 2.86 -1.32; Na -1.00 -1.93 2.38; O 0.70 -3.02 1.50"}, "highest_top": {"distance_from_the_lowest_site_Å": 7.3, "film's_bonds_changed_since_then": {"broken": {"Na–O": 8}, "made": {"Na–O": 4}}, "neighbours_Å": "O 1.95, Na 2.71, Na 2.76, Na 3.03", "guest's_Bader_charge_e": 0.06, "cell's_moment_μB": 1.0, "guest's_Hirshfeld_moment_μB": 0.48, "highest_filled_level": {"over_the_film's_valence_edge_eV": 2.83, "share_on_the_guest": 0.49}, "lowest_empty_level": {"over_the_film's_valence_edge_eV": 3.8, "share_on_the_guest": 0.35}, "film's_strain_energy_eV": 0.88, "atoms_within_3.6_Å_of_the_guest_xyz": "O -1.31 -1.41 -0.31; O 2.07 -0.19 -1.56; O 1.76 1.93 -0.16; Na 0.32 -2.43 1.15; Si -2.27 -0.71 -1.36; Na -1.17 0.19 2.49; O -1.37 -0.22 -2.67; Na -0.70 2.94 -0.23; Si 1.69 2.22 1.47; O -3.08 0.60 -0.78; Si 2.67 1.29 -1.32; Si 2.00 -1.81 -1.81; O 2.23 0.91 2.23; O 0.26 2.70 1.90; O 0.62 -2.07 -2.70; O 2.09 -2.75 -0.55"}, "hops": [{"top_eV": 0.26, "neighbours_at_the_top_Å": "O 1.94, O 2.11, Na 2.73, Na 2.95, Na 3.12, Na 3.24", "next_site_eV": 0.08, "neighbours_there_Å": "O 1.93, O 2.11, Na 2.72, Na 2.97, Na 3.01, Na 3.05", "guest_moves_Å": 0.2, "film's_largest_move_Å": 2.6}, {"top_eV": 0.89, "neighbours_at_the_top_Å": "O 1.92, O 1.93, Na 2.61, Na 2.69", "next_site_eV": 0.31, "neighbours_there_Å": "O 1.91, O 1.94, O 2.27, O 2.51, Na 3.33", "guest_moves_Å": 4.1, "film's_largest_move_Å": 2.0}, {"top_eV": 1.39, "neighbours_at_the_top_Å": "O 1.95, Na 2.71, Na 2.76, Na 3.03", "next_site_eV": 0.47, "neighbours_there_Å": "O 1.96, O 2.32, Na 2.70, Na 2.89, Na 2.91, Na 3.12", "guest_moves_Å": 2.9, "film's_largest_move_Å": 3.3, "lesser_sites_passed": 2}, {"top_eV": 1.14, "neighbours_at_the_top_Å": "O 1.92, O 2.40, Na 2.78, Na 3.57", "next_site_eV": 0.76, "neighbours_there_Å": "O 1.80, O 1.83, Na 2.89", "guest_moves_Å": 2.3, "film's_largest_move_Å": 1.4, "lesser_sites_passed": 1}, {"top_eV": 1.19, "top_is": "the highest point of a pull or a band, as no saddle converged", "neighbours_at_the_top_Å": "O 1.89, O 1.92, Na 2.62, Na 2.69, Na 2.78", "next_site_eV": 0.53, "neighbours_there_Å": "O 1.88, O 1.92, O 2.14, Na 2.92", "guest_moves_Å": 1.9, "film's_largest_move_Å": 2.0}, {"top_eV": 1.0, "neighbours_at_the_top_Å": "O 2.00, O 2.46, Na 2.56, Na 2.72, Na 2.77, Na 3.03, Na 3.53", "next_site_eV": 0.54, "neighbours_there_Å": "O 1.94, O 2.55, Na 2.92, Na 3.09, Na 3.10", "guest_moves_Å": 2.6, "film's_largest_move_Å": 1.7, "lesser_sites_passed": 1}], "film's_bonds_changed_at_the_end": {"broken": {"Na–O": 7}, "made": {"Na–O": 8}}, "lasting_change_in_the_film_eV": -0.07}}, "cell 2": {"search": "183 pulls and 3 bands met 92 sites and 19 converged saddles, in 6,674 force calls, of which the last 3,801 gained little or nothing.", "barrier_eV": {"r²SCAN": 1.13, "r²SCAN+rVV10": 1.11, "PBEsol": 1.12, "HSE06": 1.08, "DD-PBE0": 0.99}, "r²SCAN": {"lowest_site": {"film's_bonds_changed": {"broken": {"Na–O": 8}, "made": {"Na–O": 7}}, "neighbours_Å": "O 1.84, O 1.85", "guest's_Bader_charge_e": 0.51, "cell's_moment_μB": 1.0, "guest's_Hirshfeld_moment_μB": 0.09, "film's_strain_energy_eV": 1.25, "atoms_within_3.6_Å_of_the_guest_xyz": "O 0.64 1.71 0.19; O -0.14 -1.80 -0.42; Si 2.18 1.74 -0.33; Na -1.90 -1.76 1.22; O 2.73 0.24 -0.86; Na 2.14 -1.99 0.15; Si -0.09 -2.19 -1.98; O -2.88 -0.61 -0.64; O 2.22 -0.33 2.01; O -0.06 -0.84 -3.02; Na -0.93 2.87 -1.10; Na 1.62 2.06 2.41"}, "highest_top": {"distance_from_the_lowest_site_Å": 6.6, "film's_bonds_changed_since_then": {"broken": {"Na–O": 4}, "made": {"Na–O": 5}}, "neighbours_Å": "O 1.88, O 1.95, O 2.37, Na 2.54", "guest's_Bader_charge_e": 0.59, "cell's_moment_μB": 1.0, "guest's_Hirshfeld_moment_μB": 0.06, "film's_strain_energy_eV": 1.54, "atoms_within_3.6_Å_of_the_guest_xyz": "O 0.73 1.73 -0.12; O -0.52 -1.56 -1.05; O -1.53 -0.03 1.81; Na -2.08 0.10 -1.46; Si 0.83 -2.39 -0.96; Na 2.03 1.26 1.50; O 2.17 -1.51 -1.36; Si 0.16 2.81 -1.17; O -0.71 2.00 -2.38; O -2.83 1.56 -0.06; Si -2.59 1.31 1.49; O 1.16 -3.00 0.54; O 3.26 -0.46 0.92"}, "hops": [{"top_eV": 0.81, "neighbours_at_the_top_Å": "O 1.95, O 2.05, Na 2.75, Na 2.87, Na 3.02", "next_site_eV": 0.56, "neighbours_there_Å": "O 1.99, O 2.23, Na 2.80, Na 2.80, Na 2.94", "guest_moves_Å": 2.2, "film's_largest_move_Å": 2.8, "lesser_sites_passed": 2}, {"top_eV": 0.95, "top_is": "the highest point of a pull or a band, as no saddle converged", "neighbours_at_the_top_Å": "O 2.09, O 2.41, Na 2.76, Na 2.96, Na 3.04, Na 3.14", "next_site_eV": 0.7, "neighbours_there_Å": "O 2.15, O 2.16, Na 2.77, Na 3.04, Na 3.15", "guest_moves_Å": 1.4, "film's_largest_move_Å": 0.8}, {"top_eV": 1.13, "neighbours_at_the_top_Å": "O 1.88, O 1.95, O 2.37, Na 2.54", "next_site_eV": 0.64, "neighbours_there_Å": "O 1.90, O 1.95, O 2.42", "guest_moves_Å": 6.0, "film's_largest_move_Å": 1.8, "lesser_sites_passed": 4}, {"top_eV": 1.02, "neighbours_at_the_top_Å": "O 1.91, O 2.50, Na 2.70, Na 2.77", "next_site_eV": 0.73, "neighbours_there_Å": "O 1.85, O 1.92, Na 2.80, Na 2.81", "guest_moves_Å": 2.2, "film's_largest_move_Å": 0.7}], "film's_bonds_changed_at_the_end": {"broken": {"Na–O": 6}, "made": {"Na–O": 6}}, "lasting_change_in_the_film_eV": -0.29}}}, "doubts": ["Some of these results are doubtful; see the notes after them."], "notes_on_the_results": {"doubts": ["In the single step over the highest top in cell 1, one of the film's atoms moves 2.4 Å, and the guest only 0.3 Å. That may be what frees the guest, or a lower chain may avoid it.", "At the lowest site in cell 2, in r²SCAN, r²SCAN+rVV10, PBEsol, HSE06 and DD-PBE0, an electron lies in the film, away from the guest.", "At the lowest site in cell 2, the program questions the state or energy in HSE06 and DD-PBE0 (gap_may_close).", "At the highest top in cell 2, in r²SCAN, r²SCAN+rVV10, PBEsol, HSE06 and DD-PBE0, an electron lies in the film, away from the guest.", "At the highest top in cell 2, the program questions the state or energy in HSE06 and DD-PBE0 (gap_may_close).", "In cell 2 a clearly lower chain goes 9.5 Å, so the barrier depends much on the distance that is asked."]}, "run_times": ["further relaxations at one charge, in r²SCAN at the searches' cutoff, in our DFT code, 2 runs (109 atoms): 90 to 123 s each on one H200.", "a stretch of the search for hops, in r²SCAN at the searches' cutoff, in our DFT code, 2 runs (109 atoms): 1,163 to 1,994 s each on one H200.", "bands that could complete a lower chain, in r²SCAN at the searches' cutoff, in our DFT code (109 atoms): 67 s on one H100.", "single points in r²SCAN, with the search for lower states, in our DFT code, 8 runs (108 to 109 atoms): 33 to 267 s each on 8 vCPUs (AMD EPYC).", "single points in r²SCAN, then r²SCAN+rVV10, then PBEsol, with the search for lower states, in our DFT code, 5 runs (109 atoms): 109 to 154 s each on 8 vCPUs (AMD EPYC).", "single points in HSE06, then DD-PBE0, with the search for lower states, in our DFT code, 5 runs (109 atoms): 26 to 30 s each on one H200.", "relaxations of the film with the guest taken out, in r²SCAN at the searches' cutoff, in our DFT code, 2 runs (108 atoms): 173 to 186 s each on 4 vCPUs (AMD EPYC)."]}